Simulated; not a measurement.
{"formula": "Cs2NaFeCl6", "space_group": "Fm-3m", "property": "each d shell's own U and V, and the gap and moments with them", "method": {"name": "linear response for U and V, starting from the crystal as relaxed in r²SCAN+U+rVV10 (U = 2.5 eV on Fe)", "program": "dft", "settings": {"element": "Fe"}, "run_in": "PBEsol+U+V", "as_run": ["The DFT code calculated U and V by linear response in PBEsol, in the ground state's magnetic order and with no atom moved, and repeated that until they were self-consistent."], "by_quantity": ["band gap, spin moment of Fe: PBEsol with its own U and V"], "in_general": "U, the repulsion within a d shell, and V, that with the ligands' p shells, come from their occupations' response to shifted levels, self-consistently in PBEsol, on the ground state's structure and magnetic order. A U belongs to its functional and orbitals, here the 2+ ions'. Gaps missed measured ones by 0.7 eV on average. A 3d oxide's valence top can be falsely O p, as in LiCoO₂. The DFT code calculates the states, their responses and each U and V. Our own scripts take means, gaps and orbitals' shares from its outputs, and the middle of any V that it gives only as a range.", "caveats": ["U and V are calculated, but the orbitals on which they act were chosen here partly for giving gaps nearer to some measured ones, perhaps including this crystal's."]}, "notes": ["The DFT code calculated U and V by linear response in PBEsol, in the ground state's magnetic order and with no atom moved, and repeated that until they were self-consistent."], "structure": {"cell": {"a": 10.265}, "sites": [["Cs", "8c", 0.25, 0.25, 0.25], ["Na", "4a", 0, 0, 0], ["Fe", "4b", 0.5, 0.5, 0.5], ["Cl", "24e", 0.2664, 0, 0]], "relaxed_in": "r²SCAN+U+rVV10 (U = 2.5 eV on Fe)", "starting_structure": "a measured one from the Crystallography Open Database"}, "values": {"mean_U_by_linear_response_in_eV": 4.43, "mean_V_to_the_ligands_by_linear_response_in_eV": 0.05, "band_gap_by_PBEsol+U+V_in_eV": 2.02, "largest_moment_of_an_atom_by_PBEsol+U+V_in_μB": 4.01, "d_share_of_the_valence-band_top_by_PBEsol+U+V_in_%": 2}, "notes_on_the_results": {"notes": ["U: Fe 4.43 eV. V: Fe–Cl 0.05 eV at 2.40 Å. Where the d atoms and their ligands form no network in three dimensions, as here, the response fixes U − V much better than either, and V can come out near zero or under it.", "Raising the d levels of one Fe atom drives electrons out of its shell at 0.302 per eV with the potential held, and at 0.115 once the other electrons have responded. U is roughly the difference of those two rates' reciprocals.", "Occupations of the natural d orbitals, out of 1: Fe, 5.86 electrons, majority 1.00 × 5 and minority 0.32 × 2, 0.07 × 3.", "Band gap: U and V give 2.02 eV, the same U alone gives 1.98 eV, and plain PBEsol gives 0.73 eV.", "Moments within atomic spheres, with U and V, with the same U alone and with neither, in turn: Fe 4.01, 4.02 and 3.83 μB.", "Within 0.3 eV of the k-mesh's band edges, the valence band is 98% Cl p, and the conduction band 81% Fe d and 16% Cl p. Here d is counted on the 2+ ions' orbitals."]}, "run_times": {"this_calculation": ["PBEsol+U+V self-consistent Hubbard parameters by DFPT with ground states and bands (20 atoms, 4 k-points, 4-point q-mesh, spin-polarised): 5.9 min on 16 vCPUs (Intel Xeon)."]}}